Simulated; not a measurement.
{"series": "XPS lines: OH on the dangling bonds in a stack of HfO₂ on Si(001)", "what_changes": "the site. The atom with the hole differs too, as each member says", "about": "These values are gathered from the members' own records, and the series may have further members that aren't given here. A pair of members is compared in the methods that have both. The methods disagree on it if two put it in opposite orders, each by more than any stated margin, and it's otherwise too close to tell if one is within that margin. Signs are counted likewise. A percentage is null where the mean size is within the margin. Agreement between methods doesn't show that they're right.", "quantities": [{"quantity": "the change that the defect makes in an atom's O 1s binding energy, in eV, with the defect in charge 0", "methods_and_checks": ["XPS binding energies by ΔSCF in VASP 6.6.1, with plane waves to 420 eV and PAW potentials, in the screened hybrid HSE06, the meta-GGA r²SCAN and the GGA PBEsol, each self-consistent. A binding energy is the total energy with one core electron taken from one atom, less the ground state's, with the atoms held. The valence electrons relax about the hole. The hole is spherical and has no spin, and the other core electrons are frozen, so there are no multiplets, spin–orbit splittings, satellites or widths. The structures were relaxed beforehand in our DFT code's HSE06. The runs have the one k-point (¼, ¼, ¼). The electron leaves the cell, and the hole's periodic images are removed by this study's own solution of Komsa and Pasquarello's model, with the layers' calculated optical permittivities. That leaves a lone hole at its nearest interface, with the thick layer on each side going on for ever, and with any layer of under 8.5 Å between them as it is. No layer has free carriers. The defect has the lowest form that a search found near its site, from starts that were built by rule or proposed by learned potentials. It's named as it was built, and its bonds show what it became. Only a few of the added and near atoms have a hole. Most near ones were picked for a bond to an added atom or for the largest change of their potential in our DFT code, so they aren't typical. Each charge has the spin that a search for lower electronic states found in our DFT code, and keeps it with the hole. Of the charges that stayed at the defect, those given are up to three that HSE06 has lowest as the Fermi level crosses the gap of Si, with the one at its top, and the neutral one of a bare O vacancy. None under −4 was tried, and those over +4 only for some impurities and added protons. The defect's own images are removed by that model too, with static permittivities, and its cell is lined up with the clean stack at the far atoms. Each binding energy is calculated as a difference from the same line in a gas, and put on an absolute scale by the measured O 1s at 539.9 eV in H₂O (as given in Huang, J. Chem. Theory Comput., 20, 7990, 2024). A shift uses no measured value. The valence edge of Si is its bulk's, at the layer's middle in the clean stack, in each functional's own bands, and a crystal's includes spin–orbit coupling. Its distance from this cell's last filled level is our DFT code's, with r²SCAN's for PBEsol. A measurement from the Fermi level is higher by that level's height over the edge. Against measurements, this study's HSE06 values (r²SCAN's at metals) were off on average by 0.32 eV (28.4%) in 55 shifts of atoms at interfaces or defects (with the right sign in 50 of the 51 of 0.3 eV or more), 0.33 eV (12.1%) in 16 shifts between layers (with the right sign in 16 of the 16 of 0.3 eV or more) and 0.42 eV (42% of a typical shift of 1 eV) in 38 lines counted from another element's or from a metal's Fermi level. Our marks are 25% with nine right signs in ten for each of the first two groups, and 0.5 eV for the third. By those, the first misses. Without GeO₂'s values, whose miss led us to change Ge's PAW file, the first group was 0.29 eV (26.6%) off, and the first misses. 49 more measured values have no calculated one. A measured peak's assignment to a bonding is itself often inferred, and some were measured on another shell, as Ga's and Ge's 3d. Of the shifts in the first two groups, O's 12 were 0.50 eV (32.1%) off. As a test of the frozen core, HSE06's shifts between gas molecules were set against all-electron ΔSCF in PySCF: O 1s was, on average over 15 shifts, 0.02 eV (1%) off. Each value is one atom's, in one small model, and atoms of one bonding differ by a few tenths of an eV in a glass. The core is frozen but for the hole."], "members": [{"member": "a dangling bond on Si, backed by three Si, with OH (built at H111), 0.5 Å into the amorphous HfO₂ from interface 1: O192, 2.5 Å from the defect's centre, with bonds to three Hf", "HSE06": 0.31, "r²SCAN": 0.32, "PBEsol": 0.32}, {"member": "a dangling bond on Si, backed by two Si and one O, with OH (built at H122), 0.4 Å into the amorphous HfO₂ from interface 2: O123, 4.1 Å from the defect's centre, with bonds to one Hf and one Si", "HSE06": -0.4, "r²SCAN": -0.38, "PBEsol": -0.36}], "agreement": {"margin": 0.1, "all methods": {"on_each_member's_sign": {"agree": 2, "disagree": 0}, "on_each_pair's_order": {"agree": 1, "disagree": 0}}, "r²SCAN against HSE06": {"on_each_member's_sign": {"agree": 2, "disagree": 0}, "on_each_pair's_order": {"agree": 1, "disagree": 0}, "mean_difference": 0.015, "mean_absolute_difference_as_percent_of_the_mean_size": 4.2, "mean_absolute_difference_in_changes_between_members_as_percent_of_their_mean_size": 1.4}, "PBEsol against HSE06": {"on_each_member's_sign": {"agree": 2, "disagree": 0}, "on_each_pair's_order": {"agree": 1, "disagree": 0}, "mean_difference": 0.025, "mean_absolute_difference_as_percent_of_the_mean_size": 7.0, "mean_absolute_difference_in_changes_between_members_as_percent_of_their_mean_size": 4.2}}}, {"quantity": "the added atom's O 1s binding energy from the valence edge of Si, in eV, with the defect in charge 0", "methods_and_checks": ["XPS binding energies by ΔSCF in VASP 6.6.1, with plane waves to 420 eV and PAW potentials, in the screened hybrid HSE06, the meta-GGA r²SCAN and the GGA PBEsol, each self-consistent. A binding energy is the total energy with one core electron taken from one atom, less the ground state's, with the atoms held. The valence electrons relax about the hole. The hole is spherical and has no spin, and the other core electrons are frozen, so there are no multiplets, spin–orbit splittings, satellites or widths. The structures were relaxed beforehand in our DFT code's HSE06. The runs have the one k-point (¼, ¼, ¼). The electron leaves the cell, and the hole's periodic images are removed by this study's own solution of Komsa and Pasquarello's model, with the layers' calculated optical permittivities. That leaves a lone hole at its nearest interface, with the thick layer on each side going on for ever, and with any layer of under 8.5 Å between them as it is. No layer has free carriers. The defect has the lowest form that a search found near its site, from starts that were built by rule or proposed by learned potentials. It's named as it was built, and its bonds show what it became. Only a few of the added and near atoms have a hole. Most near ones were picked for a bond to an added atom or for the largest change of their potential in our DFT code, so they aren't typical. Each charge has the spin that a search for lower electronic states found in our DFT code, and keeps it with the hole. Of the charges that stayed at the defect, those given are up to three that HSE06 has lowest as the Fermi level crosses the gap of Si, with the one at its top, and the neutral one of a bare O vacancy. None under −4 was tried, and those over +4 only for some impurities and added protons. The defect's own images are removed by that model too, with static permittivities, and its cell is lined up with the clean stack at the far atoms. Each binding energy is calculated as a difference from the same line in a gas, and put on an absolute scale by the measured O 1s at 539.9 eV in H₂O (as given in Huang, J. Chem. Theory Comput., 20, 7990, 2024). A shift uses no measured value. The valence edge of Si is its bulk's, at the layer's middle in the clean stack, in each functional's own bands, and a crystal's includes spin–orbit coupling. Its distance from this cell's last filled level is our DFT code's, with r²SCAN's for PBEsol. A measurement from the Fermi level is higher by that level's height over the edge. Against measurements, this study's HSE06 values (r²SCAN's at metals) were off on average by 0.32 eV (28.4%) in 55 shifts of atoms at interfaces or defects (with the right sign in 50 of the 51 of 0.3 eV or more), 0.33 eV (12.1%) in 16 shifts between layers (with the right sign in 16 of the 16 of 0.3 eV or more) and 0.42 eV (42% of a typical shift of 1 eV) in 38 lines counted from another element's or from a metal's Fermi level. Our marks are 25% with nine right signs in ten for each of the first two groups, and 0.5 eV for the third. By those, the first misses. Without GeO₂'s values, whose miss led us to change Ge's PAW file, the first group was 0.29 eV (26.6%) off, and the first misses. 49 more measured values have no calculated one. A measured peak's assignment to a bonding is itself often inferred, and some were measured on another shell, as Ga's and Ge's 3d. Of the shifts in the first two groups, O's 12 were 0.50 eV (32.1%) off. As a test of the frozen core, HSE06's shifts between gas molecules were set against all-electron ΔSCF in PySCF: O 1s was, on average over 15 shifts, 0.02 eV (1%) off. Each value is one atom's, in one small model, and atoms of one bonding differ by a few tenths of an eV in a glass. The core is frozen but for the hole."], "members": [{"member": "a dangling bond on Si, backed by three Si, with OH (built at H111), 0.5 Å into the amorphous HfO₂ from interface 1: O238, added, with bonds to one H and one Si", "HSE06": 530.73, "r²SCAN": 531.03, "PBEsol": 531.2}, {"member": "a dangling bond on Si, backed by two Si and one O, with OH (built at H122), 0.4 Å into the amorphous HfO₂ from interface 2: O238, added, with bonds to one H and one Si", "HSE06": 531.16, "r²SCAN": 531.48, "PBEsol": 531.61}], "agreement": {"margin": 0.1, "all methods": {"on_each_member's_sign": {"agree": 2, "disagree": 0}, "on_each_pair's_order": {"agree": 1, "disagree": 0}}, "r²SCAN against HSE06": {"on_each_member's_sign": {"agree": 2, "disagree": 0}, "on_each_pair's_order": {"agree": 1, "disagree": 0}, "mean_difference": 0.31, "mean_absolute_difference_as_percent_of_the_mean_size": 0.1, "mean_absolute_difference_in_changes_between_members_as_percent_of_their_mean_size": 4.7}, "PBEsol against HSE06": {"on_each_member's_sign": {"agree": 2, "disagree": 0}, "on_each_pair's_order": {"agree": 1, "disagree": 0}, "mean_difference": 0.46, "mean_absolute_difference_as_percent_of_the_mean_size": 0.1, "mean_absolute_difference_in_changes_between_members_as_percent_of_their_mean_size": 4.7}}}, {"quantity": "the change that the defect makes in an atom's Si 2p binding energy, in eV, with the defect in charge 0", "methods_and_checks": ["XPS binding energies by ΔSCF in VASP 6.6.1, with plane waves to 420 eV and PAW potentials, in the screened hybrid HSE06, the meta-GGA r²SCAN and the GGA PBEsol, each self-consistent. A binding energy is the total energy with one core electron taken from one atom, less the ground state's, with the atoms held. The valence electrons relax about the hole. The hole is spherical and has no spin, and the other core electrons are frozen, so there are no multiplets, spin–orbit splittings, satellites or widths. The structures were relaxed beforehand in our DFT code's HSE06. The runs have the one k-point (¼, ¼, ¼). The electron leaves the cell, and the hole's periodic images are removed by this study's own solution of Komsa and Pasquarello's model, with the layers' calculated optical permittivities. That leaves a lone hole at its nearest interface, with the thick layer on each side going on for ever, and with any layer of under 8.5 Å between them as it is. No layer has free carriers. The defect has the lowest form that a search found near its site, from starts that were built by rule or proposed by learned potentials. It's named as it was built, and its bonds show what it became. Only a few of the added and near atoms have a hole. Most near ones were picked for a bond to an added atom or for the largest change of their potential in our DFT code, so they aren't typical. Each charge has the spin that a search for lower electronic states found in our DFT code, and keeps it with the hole. Of the charges that stayed at the defect, those given are up to three that HSE06 has lowest as the Fermi level crosses the gap of Si, with the one at its top, and the neutral one of a bare O vacancy. None under −4 was tried, and those over +4 only for some impurities and added protons. The defect's own images are removed by that model too, with static permittivities, and its cell is lined up with the clean stack at the far atoms. Each binding energy is calculated as a difference from the same line in a gas, and put on an absolute scale by the measured Si 2p at 107.3 eV in SiH₄ (as given in Ozaki, arXiv:1607.05544, 2016). A shift uses no measured value. The valence edge of Si is its bulk's, at the layer's middle in the clean stack, in each functional's own bands, and a crystal's includes spin–orbit coupling. Its distance from this cell's last filled level is our DFT code's, with r²SCAN's for PBEsol. A measurement from the Fermi level is higher by that level's height over the edge. Against measurements, this study's HSE06 values (r²SCAN's at metals) were off on average by 0.32 eV (28.4%) in 55 shifts of atoms at interfaces or defects (with the right sign in 50 of the 51 of 0.3 eV or more), 0.33 eV (12.1%) in 16 shifts between layers (with the right sign in 16 of the 16 of 0.3 eV or more) and 0.42 eV (42% of a typical shift of 1 eV) in 38 lines counted from another element's or from a metal's Fermi level. Our marks are 25% with nine right signs in ten for each of the first two groups, and 0.5 eV for the third. By those, the first misses. Without GeO₂'s values, whose miss led us to change Ge's PAW file, the first group was 0.29 eV (26.6%) off, and the first misses. 49 more measured values have no calculated one. A measured peak's assignment to a bonding is itself often inferred, and some were measured on another shell, as Ga's and Ge's 3d. Of the shifts in the first two groups, Si's 36 were 0.20 eV (10.8%) off. As a test of the frozen core, HSE06's shifts between gas molecules were set against all-electron ΔSCF in PySCF: Si 2p was, on average over 5 shifts, 0.26 eV (12%) too large. Each value is one atom's, in one small model, and atoms of one bonding differ by a few tenths of an eV in a glass. The core is frozen but for the hole."], "members": [{"member": "a dangling bond on Si, backed by three Si, with OH (built at H111), 0.5 Å into the amorphous HfO₂ from interface 1: Si100, bonded to the added O, with bonds to three Si and one O", "HSE06": 0.58, "r²SCAN": 0.58, "PBEsol": 0.54}, {"member": "a dangling bond on Si, backed by two Si and one O, with OH (built at H122), 0.4 Å into the amorphous HfO₂ from interface 2: Si4, bonded to the added O, with bonds to two O and two Si", "HSE06": 0.43, "r²SCAN": 0.43, "PBEsol": 0.39}], "agreement": {"margin": 0.1, "all methods": {"on_each_member's_sign": {"agree": 2, "disagree": 0}, "on_each_pair's_order": {"agree": 1, "disagree": 0}}, "r²SCAN against HSE06": {"on_each_member's_sign": {"agree": 2, "disagree": 0}, "on_each_pair's_order": {"agree": 1, "disagree": 0}, "mean_difference": 0.0, "mean_absolute_difference_as_percent_of_the_mean_size": 0.0, "mean_absolute_difference_in_changes_between_members_as_percent_of_their_mean_size": 0.0}, "PBEsol against HSE06": {"on_each_member's_sign": {"agree": 2, "disagree": 0}, "on_each_pair's_order": {"agree": 1, "disagree": 0}, "mean_difference": -0.04, "mean_absolute_difference_as_percent_of_the_mean_size": 7.9, "mean_absolute_difference_in_changes_between_members_as_percent_of_their_mean_size": 0.0}}}]}